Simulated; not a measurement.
{"series": "In on Si's site in different crystals, at a charge of −1, as a scatterer of heat", "what_changes": "the host, in order of its own conductivity", "about": "These values are gathered from the members' own records, and the series may have further members that aren't given here. A pair of members is compared in the methods that have both. The methods disagree on it if two put it in opposite orders, each by more than any stated margin, and it's otherwise too close to tell if one is within that margin. Signs are counted likewise. A percentage is null where the mean size is within the margin. Agreement between methods doesn't show that they're right.", "quantities": [{"quantity": "the thermal resistivity that 1e20 defects per cm³ add at 300 K, in m K/kW", "methods_and_checks": ["Each value is from VASP's force constants in that method, our T-matrix for one defect, and phono3py's Boltzmann equation, with our own sum over the three lowest branches. HSE06 and PBEsol take part of their force constants from r²SCAN, so the three aren't independent. Scattering by free carriers is left out, and for dopants that give them the measured added resistivity is typically four times r²SCAN's. For other impurities r²SCAN's is typically off by a factor of 1.6, either way. Both missed our pass mark of 1.5. Defects nearly always lower the conductivity, so the tally of signs says little here."], "members": [{"member": "ordered SiGe", "r²SCAN": 12.5, "HSE06": 11.7, "PBEsol": 12.9}, {"member": "Si", "r²SCAN": 8.34, "HSE06": 8.1, "PBEsol": 9.32}, {"member": "β-Si3N4", "note": "Our conductivity of pure β-Si3N4 is 1.5 to 2 times the measured one.", "r²SCAN": 9.85, "HSE06": 9.76, "PBEsol": 11.4}, {"member": "4H-SiC", "note": "It's at 2b (0.3333, 0.6667, 0.25).", "r²SCAN": 3.99, "HSE06": 3.93, "PBEsol": 4.27}, {"member": "3C-SiC", "r²SCAN": 3.23, "HSE06": 3.2, "PBEsol": 3.49}], "agreement": {"all methods": {"on_each_member's_sign": {"agree": 5, "disagree": 0}, "on_each_pair's_order": {"agree": 10, "disagree": 0}}, "HSE06 against r²SCAN": {"on_each_member's_sign": {"agree": 5, "disagree": 0}, "on_each_pair's_order": {"agree": 10, "disagree": 0}, "mean_difference": -0.244, "mean_absolute_difference_as_percent_of_the_mean_size": 3.2, "mean_absolute_difference_in_changes_between_members_as_percent_of_their_mean_size": 7.0}, "PBEsol against r²SCAN": {"on_each_member's_sign": {"agree": 5, "disagree": 0}, "on_each_pair's_order": {"agree": 10, "disagree": 0}, "mean_difference": 0.694, "mean_absolute_difference_as_percent_of_the_mean_size": 9.2, "mean_absolute_difference_in_changes_between_members_as_percent_of_their_mean_size": 13.4}}}, {"quantity": "the fall in the conductivity, as a mean over directions, at 300 K with 1e20 defects per cm³, in per cent", "methods_and_checks": ["Each value is from VASP's force constants in that method, our T-matrix for one defect, and phono3py's Boltzmann equation, with our own sum over the three lowest branches. HSE06 and PBEsol take part of their force constants from r²SCAN, so the three aren't independent. Scattering by free carriers is left out, and for dopants that give them the measured added resistivity is typically four times r²SCAN's. For other impurities r²SCAN's is typically off by a factor of 1.6, either way. Both missed our pass mark of 1.5. Defects nearly always lower the conductivity, so the tally of signs says little here."], "members": [{"member": "ordered SiGe", "r²SCAN": 61.5, "HSE06": 60.9, "PBEsol": 58.1}, {"member": "Si", "r²SCAN": 57.0, "HSE06": 57.5, "PBEsol": 54.3}, {"member": "β-Si3N4", "note": "Our conductivity of pure β-Si3N4 is 1.5 to 2 times the measured one.", "r²SCAN": 67.2, "HSE06": 66.9, "PBEsol": 65.3}, {"member": "4H-SiC", "note": "It's at 2b (0.3333, 0.6667, 0.25).", "r²SCAN": 62.2, "HSE06": 64.1, "PBEsol": 63.9}, {"member": "3C-SiC", "r²SCAN": 60.6, "HSE06": 62.3, "PBEsol": 61.7}], "agreement": {"margin": 1.0, "all methods": {"on_each_member's_sign": {"agree": 5, "disagree": 0}, "on_each_pair's_order": {"agree": 8, "disagree": 0, "too_close_to_tell": 2}}, "HSE06 against r²SCAN": {"on_each_member's_sign": {"agree": 5, "disagree": 0}, "on_each_pair's_order": {"agree": 8, "disagree": 0, "too_close_to_tell": 2}, "mean_difference": 0.64, "mean_absolute_difference_as_percent_of_the_mean_size": 1.6, "mean_absolute_difference_in_changes_between_members_as_percent_of_their_mean_size": 31.8}, "PBEsol against r²SCAN": {"on_each_member's_sign": {"agree": 5, "disagree": 0}, "on_each_pair's_order": {"agree": 8, "disagree": 0, "too_close_to_tell": 2}, "mean_difference": -1.04, "mean_absolute_difference_as_percent_of_the_mean_size": 3.5, "mean_absolute_difference_in_changes_between_members_as_percent_of_their_mean_size": 63.6}}}, {"quantity": "the guest's mean stiffness against being moved alone, as a change in per cent from that of the atom that it replaces", "methods_and_checks": ["Each value is from VASP's force constants in that method, our T-matrix for one defect, and phono3py's Boltzmann equation, with our own sum over the three lowest branches. HSE06 and PBEsol take part of their force constants from r²SCAN, so the three aren't independent. Scattering by free carriers is left out, and for dopants that give them the measured added resistivity is typically four times r²SCAN's. For other impurities r²SCAN's is typically off by a factor of 1.6, either way. Both missed our pass mark of 1.5."], "members": [{"member": "ordered SiGe", "r²SCAN": -17.0, "HSE06": -18.0, "PBEsol": -17.0}, {"member": "Si", "r²SCAN": -20.0, "HSE06": -21.0, "PBEsol": -20.0}, {"member": "β-Si3N4", "note": "Our conductivity of pure β-Si3N4 is 1.5 to 2 times the measured one.", "r²SCAN": -31.0, "HSE06": -32.0, "PBEsol": -32.0}, {"member": "4H-SiC", "note": "It's at 2b (0.3333, 0.6667, 0.25).", "r²SCAN": -20.0, "HSE06": -21.0, "PBEsol": -21.0}, {"member": "3C-SiC", "r²SCAN": -22.0, "HSE06": -22.0, "PBEsol": -23.0}], "agreement": {"margin": 2.0, "all methods": {"on_each_member's_sign": {"agree": 5, "disagree": 0}, "on_each_pair's_order": {"agree": 7, "disagree": 0, "too_close_to_tell": 3}}, "HSE06 against r²SCAN": {"on_each_member's_sign": {"agree": 5, "disagree": 0}, "on_each_pair's_order": {"agree": 7, "disagree": 0, "too_close_to_tell": 3}, "mean_difference": -0.8, "mean_absolute_difference_as_percent_of_the_mean_size": 3.6, "mean_absolute_difference_in_changes_between_members_as_percent_of_their_mean_size": 6.7}, "PBEsol against r²SCAN": {"on_each_member's_sign": {"agree": 5, "disagree": 0}, "on_each_pair's_order": {"agree": 7, "disagree": 0, "too_close_to_tell": 3}, "mean_difference": -0.6, "mean_absolute_difference_as_percent_of_the_mean_size": 2.7, "mean_absolute_difference_in_changes_between_members_as_percent_of_their_mean_size": 10.0}}}]}